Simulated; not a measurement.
{"film": "amorphous In–Zn oxide (In:Zn = 1:3)", "defect": "an oxygen vacancy", "method": "Plane-wave PAW DFT in VASP 6.6.1, with the potentials In_d, Ga_d_GW, Zn, O and H, at 450 eV, in a periodic amorphous cell of about 72 metal atoms, made self-consistent at the one k-point (¼, ¼, ¼). Each run begins with a rough one in PBEsol, which in a charged cell gives a BRMIX warning, as it starts from neutral atoms. Every run is a single point at a structure that r²SCAN relaxed in our DFT code, in a cell that a learned potential had quenched. A defect's structure is a minimum from a search about one site. It needn't be the lowest there, nor its charge the stable one. The cell has one defect for about 100 O, and a uniform background cancels any charge. Its O are matched to the perfect film's by the least movement, which also names any vacant site, and a distance from the defect is from the nearest of that site and its H. The O K edge is the absorption of X-rays by one O's 1s electron, in the dipole approximation, as the mean of three polarisations. The cell is made self-consistent, without spin, with a whole 1s electron or half of one taken from that O and from the cell, in the meta-GGA r²SCAN or LAK. With that density held, the empty levels are found at four special k-points. A line's energy is its level, plus the cost in total energy of the whole hole in the same functional, plus one constant for each method, which puts crystalline ZnO's highest peak at 537.6 eV, the median of seven published spectra, which span 1.1 eV. Lines are Gaussians, 1 eV wide at half height, and there are no vibrations or excitations of a second electron. Everything is for 528 to 548 eV. The edge is where the cross-section first reaches 0.25 Mb, the mean energy is weighted by it, and a peak is a maximum that stands out by 3% of the highest. An initial-state shift is the depth of r²SCAN's 1s level with no hole, less the mean in the perfect cell. For that, the levels of the half of the atoms that lie furthest from the defect are aligned with the perfect cell's. The O is the hydroxyl's, or at a vacancy the one within 4 Å whose level the vacancy changes most, up or down. It's compared with the O at the same site of the perfect film. A film's spectrum would be the mean over all its O. In, Ga and Zn count as bonded to O within 2.65, 2.35 and 2.5 Å, and to H within 2.45, 2.2 and 2.25, and H to O within 1.3.", "film's_making": "The film is modelled by 7 cubic, periodic and stoichiometric cells of 153 atoms, with no surface and no hydrogen of their own. A learned potential cooled each from a melt, at 30 K/ps from 1,900 to 700 K, at no pressure. Most compositions were cooled more slowly, but those like this one then tend to crystallise. 3 more of this film's cells were dropped for beginning to crystallise. r²SCAN relaxed the cells to zero pressure, though a cube keeps a shear stress of about 1 GPa, and aged them: it put a vacancy (neutral, and +2) or a proton at each O, or a hydride beside each metal atom, relaxed, undid that and relaxed again, and kept any form that was over 0.04 eV lower with no O–O or metal–metal bond. A wider search can still find lower ones. A sputtered or ALD film isn't made so, and its structure may differ.", "known_errors": "At three sites in r²SCAN with a whole hole, a 3×3×3 mesh in place of the four k-points changed the cross-section by 1% on average, and moved the edge and peaks by at most 0.1 eV, though a faint peak can come or go. No larger cell was tried, and no second code has repeated a spectrum.", "lab_check": "Six measured peaks of crystalline β-Ga₂O₃, In₂O₃ and Mg(OH)₂ were compared with our nearest ones. On the scale that we had fixed beforehand, from the highest peaks of ZnO and MgO, r²SCAN's with a whole hole were 1.0 eV off on average, or 30% of the peaks' spacing, which misses our bar of 15%. That matched different peaks of MgO, so after seeing the spectra we set the scale here on ZnO alone. On it the miss is 0.5 eV (15%) with a whole hole in either functional, which is no fresh test. Half a hole does as well on the oxides, but gives no separate first peak in the hydroxide. The heights weren't checked, and we found no measured spectrum of a film like these or of a defect.", "series": "O K edges: oxygen vacancies in amorphous In–Zn oxide (In:Zn = 1:3)", "cell": {"name": "cell 4, site 144", "atoms_with_no_defect": "In18 Zn54 O81", "side_Å": 12.36, "film's_density_g/cm³": 6.03}, "charge": "0", "metals_about_the_vacant_site_in_the_perfect_film": "Zn4", "atoms_within_4_Å_of_the_defect_or_described_below,_by_their_numbers_in_this_cell,_xyz_in_Å": "the vacant site: 0.00 0.00 0.00; Zn 32: -1.05 -0.96 -0.60; Zn 60: 0.65 -1.32 1.21; Zn 28: -0.60 0.75 1.96; Zn 25: 1.26 0.78 -1.74; O 82: 2.07 -0.10 1.91; O 108: 2.15 1.83 -0.41; O 92: -0.44 -2.59 -1.42; O 116: -1.91 -0.17 -2.40; Zn 43: 1.46 -2.49 -1.51; O 88: -2.91 -1.53 -0.29; O 99: 2.02 -0.84 -2.48; O 138: -2.56 1.04 1.88; O 149: 1.76 -2.82 0.52; O 126: 0.31 2.45 2.29; O 150: 0.13 1.83 -2.92; O 119: -2.18 2.74 -0.61; Zn 58: -3.58 0.10 0.50; In 9: 2.40 2.03 1.84; O 109: -0.23 -2.74 2.43; Zn 59: -2.83 1.44 -1.89", "about_this_form": ["In r²SCAN this form's highest filled level lies 0.3 to 0.7 eV under the conduction edge. ", "The film doesn't go back once this defect is undone, so its changes include a lasting rearrangement."], "O": "atom 119", "is": "the most changed O within 4 Å", "neighbours_(and_how_many_O_each_metal_has)": "Zn at 1.94 Å (4 O), Zn at 1.98 Å (4 O), Zn at 1.99 Å (5 O), Zn at 2.15 Å (4 O)", "from_the_defect_Å": 3.55, "in_the_perfect_film": "Zn at 1.95 Å (4 O), Zn at 2.00 Å (4 O), Zn at 2.03 Å (4 O), Zn at 2.10 Å (4 O)", "moved_from_there_Å": 0.33, "initial-state_shift_in_r²SCAN_eV": -0.13, "of_which_the_change_from_the_perfect_film_eV": -0.32, "absorption_in_the_perfect_film": {"cross-section_in_Mb_at_every_0.5_eV_from_528_eV": {"r²SCAN, whole hole": "0.00 0.00 0.00 0.00 0.00 0.01 0.05 0.13 0.27 0.48 0.73 1.06 1.33 1.33 1.15 0.85 0.65 0.58 0.55 0.56 0.60 0.61 0.53 0.48 0.49 0.51 0.49 0.46 0.43 0.43 0.40 0.36 0.36 0.37 0.37 0.36 0.38 0.36 0.36 0.40 0.41", "r²SCAN, half a hole": "0.00 0.00 0.00 0.00 0.01 0.04 0.10 0.19 0.31 0.46 0.67 0.96 1.22 1.45 1.37 1.09 0.89 0.79 0.72 0.74 0.79 0.72 0.63 0.63 0.64 0.60 0.58 0.55 0.56 0.54 0.48 0.45 0.45 0.44 0.42 0.43 0.39 0.39 0.44 0.46 0.43", "LAK, whole hole": "0.00 0.00 0.00 0.00 0.00 0.02 0.06 0.14 0.28 0.50 0.76 1.12 1.35 1.28 1.07 0.78 0.61 0.54 0.52 0.53 0.57 0.58 0.52 0.47 0.48 0.49 0.47 0.43 0.41 0.41 0.38 0.34 0.34 0.37 0.36 0.35 0.37 0.36 0.36 0.40 0.41"}, "peaks_in_eV_(and_Mb)": {"r²SCAN, whole hole": "534.2 (1.35), 538.3 (0.62)", "r²SCAN, half a hole": "534.6 (1.47), 538.0 (0.79)", "LAK, whole hole": "534.1 (1.35), 538.3 (0.59)"}, "edge_eV": {"r²SCAN, whole hole": 531.95, "r²SCAN, half a hole": 531.77, "LAK, whole hole": 531.9}, "mean_energy_eV": {"r²SCAN, whole hole": 538.39, "r²SCAN, half a hole": 538.53, "LAK, whole hole": 538.34}}, "absorption_with_the_defect": {"cross-section_in_Mb_at_every_0.5_eV_from_528_eV": {"r²SCAN, whole hole": "0.00 0.00 0.00 0.00 0.01 0.04 0.11 0.20 0.31 0.48 0.72 0.96 1.13 1.13 0.94 0.69 0.61 0.68 0.77 0.79 0.73 0.66 0.59 0.53 0.50 0.49 0.48 0.46 0.43 0.41 0.38 0.35 0.37 0.40 0.39 0.37 0.36 0.31 0.31 0.34 0.36", "r²SCAN, half a hole": "0.00 0.00 0.00 0.01 0.04 0.08 0.15 0.23 0.33 0.50 0.69 0.88 1.09 1.20 1.05 0.83 0.78 0.85 0.92 0.98 0.96 0.85 0.75 0.69 0.63 0.59 0.58 0.58 0.56 0.50 0.45 0.45 0.48 0.46 0.45 0.43 0.38 0.35 0.38 0.39 0.39", "LAK, whole hole": "0.00 0.00 0.00 0.00 0.01 0.05 0.12 0.20 0.32 0.51 0.76 0.99 1.12 1.08 0.87 0.65 0.60 0.66 0.74 0.75 0.69 0.64 0.58 0.52 0.48 0.47 0.46 0.44 0.41 0.38 0.36 0.34 0.36 0.39 0.38 0.36 0.35 0.31 0.31 0.34 0.36"}, "peaks_in_eV_(and_Mb)": {"r²SCAN, whole hole": "534.2 (1.15), 537.3 (0.79), 544.6 (0.40)", "r²SCAN, half a hole": "534.4 (1.20), 537.6 (0.98)", "LAK, whole hole": "534.1 (1.12), 537.3 (0.76), 544.6 (0.39)"}, "edge_eV": {"r²SCAN, whole hole": 531.76, "r²SCAN, half a hole": 531.61, "LAK, whole hole": 531.73}, "mean_energy_eV": {"r²SCAN, whole hole": 538.37, "r²SCAN, half a hole": 538.54, "LAK, whole hole": 538.33}}, "change_from_the_perfect_film_eV": {"edge": {"r²SCAN, whole hole": -0.2, "r²SCAN, half a hole": -0.16, "LAK, whole hole": -0.17}, "mean energy": {"r²SCAN, whole hole": -0.02, "r²SCAN, half a hole": 0.01, "LAK, whole hole": -0.01}}, "run_times": ["r²SCAN ground state, with core levels and field gradients, in VASP, 2 runs (152 to 153 atoms): 417 to 448 s each on 16 vCPUs (AMD EPYC).", "r²SCAN single point with a core hole, and its absorption at that density, in VASP, 2 runs (152 to 153 atoms): 1,310 to 1,485 s each on 16 vCPUs (AMD EPYC, Intel Xeon).", "r²SCAN single point with half a core hole, and its absorption at that density, in VASP, 2 runs (152 to 153 atoms): 1,267 to 1,413 s each on 16 vCPUs (AMD EPYC).", "LAK single point with a core hole, and its absorption at that density, in VASP, 2 runs (152 to 153 atoms): 862 to 1,289 s each on 16 vCPUs (AMD EPYC).", "LAK ground state, with core levels and field gradients, in VASP, 2 runs (152 to 153 atoms): 448 to 452 s each on 16 vCPUs (AMD EPYC, Intel Xeon)."]}